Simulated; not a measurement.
{"title": "HF breaking the Ge–Ge back bond of (*Ge)₂GeF₂, with a second HF as the proton's relay, on Ge(100)-(2×1), with one H on each dimer atom (after 1 HF)", "sort": "cleavage of a back bond", "process": "chemical etching, by neutral molecules or atoms in a vacuum, with no ions, light or solvent", "equation": "(*Ge)₂GeF₂ + HF(g) + HF(g) → (*Ge)GeF₃ + *GeH + HF(g)", "notation": "A star marks an atom that is bound to the rest of the solid, a dot a dangling bond, and (g) one molecule or atom in the gas.", "surface": "Ge(100)-(2×1), with one H on each dimer atom. On the reacting Ge atom, F took the place of H. The surface had already been through (*Ge)₂(*GeH)GeF + HF(g) → (*Ge)₂GeF₂ + *GeH₂. Each earlier step gave the lowest such product that a search found, whatever its barrier.", "molecules": ["HF, hydrogen fluoride"], "series": [{"series": "A molecule breaks one of a surface atom's bonds (the etchant: HF; the surface: Ge(100)-(2×1), with one H on each dimer atom; the site: 1; the bond: to *Ge (a back bond); the atom's end groups: F₂; the atom's bonds to the solid: 2; the earlier steps: 1 × HF)", "what_changes": "the proton's relay", "here": "HF"}, {"series": "A molecule breaks one of a surface atom's bonds (the etchant: HF; the proton's relay: HF; the atom's end groups: F₂; the atom's bonds to the solid: 2; the earlier steps: 1 × HF; the kind of bond: one to the solid)", "what_changes": "the surface and its site, and where an atom has unlike bonds the one that breaks", "here": "Ge(100)-(2×1), with one H on each dimer atom; site 1; (*Ge)₂GeF₂; bond to *Ge (a back bond)"}, {"series": "A molecule breaks one of a surface atom's bonds (the etchant: HF; the proton's relay: HF; the surface: Ge(100)-(2×1), with one H on each dimer atom; the site: 1; the atom's end groups at first: F; the kind of bond: one to the solid; the earlier steps' gas: HF)", "what_changes": "the number of earlier steps on that atom, and where an atom has unlike bonds the one that breaks", "here": "1, (*Ge)₂GeF₂, bond to *Ge (a back bond)"}], "method": {"slab": "The slab was cut from the bulk crystal, with 7 atomic layers and an H-capped back. The lowest 2 layers and their H are held. For this record DFT relaxed all but the 32 held atoms of the slab's 82 (Ge₅₆H₂₄F₂), in a periodic cell of 11.31 by 11.31 Å at 90° (1.28 nm²) that is 27.5 Å high. The cell's sides and the held atoms' places were set beforehand, with our DFT code, another plane-wave PAW code.", "dft": "Plane-wave PAW DFT in VASP 6.6.1, with a cutoff of 500 eV, a 2×2 mesh of k-points shifted from Γ by 0.5 and 0.5 of a step, Gaussian smearing of 0.01 eV and a dipole correction. Each gas is one molecule in a box, at the same cutoff. The PAW datasets are VASP's F_GW_new, Ge_GW, Ge_d and H_GW, whose projectors are applied in real space on slabs. Of an element's two, the one with the d shell as valence is for its atoms in the bonds that the search named, those that leave, those bound to N, O or F before the step, and a gas's. Structures were converged on r²SCAN+rVV10's own forces, to 0.03 eV/Å unless a doubt says otherwise, by our optimiser, in which a learned potential only chooses the next point. Each energy is then a single point from a fresh start, with its total moment held at a whole number. Where a closed shell on a slab had orbitals that polarise easily, or a narrow gap, a start with opposed moments was tried too, and a triplet if that won, if the gap was narrow or, in r²SCAN+rVV10, if one atom had filled and empty levels close together. A molecule with a small gap was tried at other total moments. Other methods began from r²SCAN+rVV10's moments, and on a slab kept an open shell's total. The lowest state is given, and that search can miss a lower one. The values in HSE06-D3(BJ), rev-vdW-DF2 and RPBE are such single points on r²SCAN+rVV10's structures, and not those methods' own minima or saddles. RPBE has no dispersion term, so can put a state that dispersion binds, as it does a large adsorbed molecule, far too high. Short launches in RPBE start each run, seed its spins, and print the charges of r²SCAN+rVV10's orbitals, which they then hold still. Their energies and forces, of which VASP can warn, aren't used. HSE06's exact exchange is on VASP's coarser grid (PRECFOCK = Fast), which by an estimate puts about 1% of such cases off by 0.02 to 0.05 eV, or over 10% of a small value.", "search": "Paths were searched with the potential PET-MAD (PET-MAD-S 1.6, learned from r²SCAN without spin), with D3(BJ) added. From 2 choices of reacting atoms it relaxed 167 poses with the bonds half made, tried to climb from 17 of them to saddles, and drove the bonds from 16 other starts, and found 8 paths, repeats included. 4 of the lowest paths were then tried in DFT. The record gives one that runs downhill from the gas if there is one, and otherwise the lowest, preferring those without side reactions. Each saddle has a negative curvature in DFT, and was followed down on both sides. A lower path, or another reaction altogether, may exist. Any barrier between the gas and the path's start wasn't searched for in DFT. Beside those counts, a second search from 30 new starts, with another learned potential, offered DFT two further paths. The lowest product was also sought by a second search, from new starts.", "clusters": "A value “on a cluster” is the slab's in HSE06-D3(BJ), plus the named method's less HSE06-D3(BJ)'s on H14F4Ge6, which is cut from each structure around the reacting atoms, with H on its 11 cut bonds. A gas is its own cluster. Those runs are PySCF's, all-electron and scalar-relativistic (X2C), with density fitting and no counterpoise correction. The functionals are in x2c-TZVPPall with added diffuse functions, and the VV10 and rVV10 terms are evaluated on densities that were converged without them. Whatever the cluster leaves out, such as most of a molecule's binding by dispersion, stays the hybrid's. As a test of the cut, the change from r²SCAN+rVV10 to HSE06-D3(BJ) in the barrier differs by 0.00 eV between cluster and slab, or 0% of that value. In six steps of deposition, ωB97M-V's values on a cluster lay a mean 0.07 eV (6%) from its values on the whole slab in our DFT code, mostly binding more, and 0.19 eV (25%) for one adsorption.", "zero_point_terms": "They are harmonic, from the vibrations of 13 atoms at and around the reacting bonds, with all the others held. DFT's are from central differences of 0.03 Å, which soften the turning of an X–H, so that a free H₂'s or HF's reads up to about 200i cm⁻¹. "}, "known_errors": ["Where 17 saddles from the same search were set against experiments, mostly for small molecules on silicon and metals, r²SCAN+rVV10's energy from the gas was off by 0.38 eV on average (70% of their mean size), and too low in 16. Against seven measured activation energies of eliminations from silanes, halodisilanes and germanes in the gas, r²SCAN+rVV10 with zero-point terms was off by 0.18 eV on average (8%), and missed our mark on the changes between like reactions (0.28 eV off, or about 100% of their mean size). On those molecules ωB97M-V (7%) and CCSD(T) (5%) met our marks. The highest step of one atom's removal didn't predict the measured activation energies of eight whole etches of Si and SiO₂, and missed our mark. Three of those, all by halogens or their atoms, had a stage for which no path to a stable product was found, and the other five were off by 0.8 eV on average (about 80%). These checks, and any counts of repeated searches, are from calculations in our DFT code, another code. The quickest 26 of 28 steps that were searched afresh in both codes had the same sort of outcome, though in one a search found only a part of the path. Their r²SCAN+rVV10 barriers and other energies differed by a mean 0.018 eV (under 2%), and by at most 0.05 eV but for two reaction energies (0.13 and 0.28 eV), whose searches probably found different products. The other 2 weren't compared.", "In a random 44 steps with a whole barrier, a harder search from another seed moved that by a mean 0.04 eV (3%), and lowered no highest saddle by over 0.05 eV, but in two it found only a barrier 0.3 or 0.5 eV (5 or 48%) higher. Of eight with a partial or stray path, it lowered one by 1.05 eV (75% of those barriers' mean). Of 11 with no barrier, it gave a saddle in one. ", "Energies are electronic ones, extrapolated to no smearing, with no zero-point, thermal or entropy terms and no spin–orbit coupling. They hold for this slab and coverage, and the slab's size wasn't varied for this case.", "A surface that earlier steps prepared may not be in its lowest form. "], "doubts": ["Some of these results are doubtful; see the notes after them."], "reacting_bonds": {"mechanism_searched": "The reacting Ge atom gains F, and the Ge atom from which it parts gains H. The proton goes by way of a second HF, which takes it and gives up one of its own.", "site_and_mechanism": "by a relay", "bonds_to_form": ["Ge49–F83", "F85–H84", "Ge41–H86"], "bonds_to_break": ["F83–H84", "F85–H86", "Ge49–Ge41"]}, "outcome": "One saddle was found on the path.", "values": [{"quantity": "barrier", "definition": "The energy of the saddle less that of the path's start.", "eV": {"r²SCAN+rVV10": 2.14, "HSE06-D3(BJ)": 2.36, "rev-vdW-DF2": 2.02, "RPBE": 2.19, "ωB97M-V on a cluster": 2.39}, "agreement": "The slab's 3 methods with dispersion span 0.34 eV, or 16% of r²SCAN+rVV10's value.", "zero_point_term_to_add_eV": {"r²SCAN+rVV10": -0.16}}, {"quantity": "saddle's energy from the gas", "definition": "The energy of the saddle less that of the reactants apart. It's negative where the saddle lies below the gas's level.", "eV": {"r²SCAN+rVV10": 1.17, "HSE06-D3(BJ)": 1.55, "rev-vdW-DF2": 1.15, "RPBE": 1.88, "ωB97M-V on a cluster": 1.55}, "agreement": "The slab's 3 methods with dispersion agree on the sign, and span 0.40 eV, or 34% of r²SCAN+rVV10's value. RPBE, without dispersion, has the same sign as r²SCAN+rVV10.", "zero_point_term_to_add_eV": {"r²SCAN+rVV10": 0.0}}, {"quantity": "reverse barrier", "definition": "The energy of the saddle less that of the path's end.", "eV": {"r²SCAN+rVV10": 1.59, "HSE06-D3(BJ)": 1.71, "rev-vdW-DF2": 1.42, "RPBE": 1.69, "ωB97M-V on a cluster": 1.88}, "agreement": "The slab's 3 methods with dispersion span 0.29 eV, or 18% of r²SCAN+rVV10's value.", "zero_point_term_to_add_eV": {"r²SCAN+rVV10": -0.08}}, {"quantity": "adsorption energy", "definition": "The energy of the path's start less that of the reactants apart. It's negative where the gas binds, before it reacts. Only places near the reacting sites were searched.", "eV": {"r²SCAN+rVV10": -0.97, "HSE06-D3(BJ)": -0.81, "rev-vdW-DF2": -0.87, "RPBE": -0.31, "ωB97M-V on a cluster": -0.84}, "agreement": "The slab's 3 methods with dispersion agree on the sign, and span 0.16 eV, or 16% of r²SCAN+rVV10's value. RPBE, without dispersion, has the same sign as r²SCAN+rVV10.", "zero_point_term_to_add_eV": {"r²SCAN+rVV10": 0.16}}, {"quantity": "reaction energy", "definition": "The energy of the products apart less that of the reactants apart. It's negative where the step releases energy. The surface after was relaxed from this path's end, and may not be in its lowest form.", "eV": {"r²SCAN+rVV10": -0.12, "HSE06-D3(BJ)": 0.06, "rev-vdW-DF2": 0.0, "RPBE": 0.29, "ωB97M-V on a cluster": -0.09}, "agreement": "The slab's 3 methods with dispersion disagree on the sign, and span 0.18 eV, or 150% of r²SCAN+rVV10's value. RPBE, without dispersion, has the opposite sign to r²SCAN+rVV10.", "zero_point_term_to_add_eV": {"r²SCAN+rVV10": 0.0}}, {"quantity": "reaction energy before anything leaves", "definition": "The energy of the path's end less that of the reactants apart.", "eV": {"r²SCAN+rVV10": -0.42, "HSE06-D3(BJ)": -0.16, "rev-vdW-DF2": -0.27, "RPBE": 0.19, "ωB97M-V on a cluster": -0.33}, "agreement": "The slab's 3 methods with dispersion agree on the sign, and span 0.26 eV, or 62% of r²SCAN+rVV10's value. RPBE, without dispersion, has the opposite sign to r²SCAN+rVV10.", "zero_point_term_to_add_eV": {"r²SCAN+rVV10": 0.08}}, {"quantity": "desorption energy of what leaves", "definition": "The energy of the products apart less that of the path's end. It includes the surface's relaxation afterwards, and no barrier to it was searched for.", "eV": {"r²SCAN+rVV10": 0.29, "HSE06-D3(BJ)": 0.22, "rev-vdW-DF2": 0.27, "RPBE": 0.11, "ωB97M-V on a cluster": 0.23}, "agreement": "The slab's 3 methods with dispersion agree on the sign, and span 0.07 eV, or 24% of r²SCAN+rVV10's value. RPBE, without dispersion, has the same sign as r²SCAN+rVV10.", "zero_point_term_to_add_eV": {"r²SCAN+rVV10": -0.08}}], "rate_constants": {"about": "log₁₀ of rates in s⁻¹ over one saddle at one site, by harmonic transition-state theory. Each takes its method's energies, and r²SCAN+rVV10's quantum vibrations of the atoms that the zero-point terms cover, with those under 50 cm⁻¹ raised to that. The spread is that of the methods with dispersion. It isn't the whole error, since tunnelling, other paths, anharmonic motion and the other atoms' entropy are left out. None is given where a barrier is too low for the theory, or from a molecule that the method binds by under 3kT. They haven't been checked against measurements, and aren't rates of growth or etching.", "tables": [{"of": "From the path's start over the saddle. The molecule can desorb instead, so this doesn't rank gases by how readily they react.", "rates": [{"celsius": 25, "log10_per_second": {"r²SCAN+rVV10": -20.9, "HSE06-D3(BJ)": -24.7, "rev-vdW-DF2": -18.9, "RPBE": -21.7, "ωB97M-V on a cluster": -25.2}, "spread_in_decades": 6.3}, {"celsius": 250, "log10_per_second": {"r²SCAN+rVV10": -6.4, "HSE06-D3(BJ)": -8.6, "rev-vdW-DF2": -5.3, "RPBE": -6.9, "ωB97M-V on a cluster": -8.8}, "spread_in_decades": 3.5}, {"celsius": 600, "log10_per_second": {"r²SCAN+rVV10": 1.3, "HSE06-D3(BJ)": 0.1, "rev-vdW-DF2": 2.0, "RPBE": null, "ωB97M-V on a cluster": -0.1}, "spread_in_decades": 2.1}]}, {"of": "Backwards from the path's end over the saddle. The molecule can desorb instead, so this doesn't rank gases by how readily they react.", "rates": [{"celsius": 25, "log10_per_second": {"r²SCAN+rVV10": -12.8, "HSE06-D3(BJ)": -14.9, "rev-vdW-DF2": -10.0, "RPBE": null, "ωB97M-V on a cluster": -17.7}, "spread_in_decades": 7.7}, {"celsius": 250, "log10_per_second": {"r²SCAN+rVV10": -1.7, "HSE06-D3(BJ)": -2.9, "rev-vdW-DF2": -0.1, "RPBE": null, "ωB97M-V on a cluster": -4.5}, "spread_in_decades": 4.4}]}]}, "notes": ["A separate search over sites and conformers found no product of this equation alone that lies more than 0.05 eV below this path's."], "states": {"about": "All of these are r²SCAN+rVV10's, unless a key names another method. An atom's number is its place in the cell, and a bonded neighbour is any atom within about 1.3 times the sum of the covalent radii, which at a saddle can be a mere contact. Energies count from the surface before the step, with any arriving gas far away. An imaginary wavenumber is from DFT's curvature along a direction that the optimiser's model gave, so its size is roughly a lower limit. Stiff vibrations are the harmonic ones above 1300 cm⁻¹, of the atoms around the reacting bonds alone. A slab's gap and edges are those of the whole thin slab at its k-points, surface states and underside included, so they aren't the material's own. Those points omit Γ, so they can overstate even the slab's gap, and serve only to compare states. Where a molecule has no bound empty level, its LUMO is a state of its box. The dipole is the whole cell's, and is positive where its positive end is on top. Bader's charges are left out where their basins were doubtful, and on a slab with covalent bonds between like atoms, where their signs can mislead. Hirshfeld's are on another scale, and are usually several times smaller. ", "in_order": [{"state": "the surface before the step", "is": "a minimum", "lengths_Å": {"Ge49–Ge41": 2.43}, "stiff_vibrations_per_cm": [2094], "bonded_neighbours_Å": {"Ge41": "Ge49 2.43, Ge56 2.44, Ge36 2.45, Ge33 2.47", "Ge49": "F81 1.75, F80 1.77, Ge42 2.43, Ge41 2.43"}, "hirshfeld_charges_e": {"Ge41": -0.01, "Ge49": 0.33}, "gap_eV": {"r²SCAN+rVV10": 1.47, "HSE06-D3(BJ)": 1.84}, "band_edges_from_the_vacuum_eV": {"r²SCAN+rVV10": {"highest_filled": -5.26, "lowest_empty": -3.79}, "HSE06-D3(BJ)": {"highest_filled": -5.46, "lowest_empty": -3.62}}, "dipole_e_Å": -0.27}, {"state": "the first arriving gas", "is": "a molecule of HF", "lengths_Å": {"F83–H84": 0.92}, "stiff_vibrations_per_cm": [4055], "bonded_neighbours_Å": {"F83": "H84 0.92", "H84": "F83 0.92"}, "hirshfeld_charges_e": {"F83": -0.22, "H84": 0.22}, "homo_lumo_gap_eV": {"r²SCAN+rVV10": 9.72, "HSE06-D3(BJ)": 10.73}}, {"state": "the second arriving gas", "is": "a molecule of HF", "lengths_Å": {"F85–H86": 0.92}, "stiff_vibrations_per_cm": [4055], "bonded_neighbours_Å": {"F85": "H86 0.92", "H86": "F85 0.92"}, "hirshfeld_charges_e": {"F85": -0.22, "H86": 0.22}, "homo_lumo_gap_eV": {"r²SCAN+rVV10": 9.72, "HSE06-D3(BJ)": 10.73}}, {"state": "the path's start", "is": "a minimum", "energy_eV": -0.97, "lengths_Å": {"Ge49–F83": 3.55, "F85–H84": 1.59, "Ge41–H86": 4.0, "F83–H84": 0.95, "F85–H86": 0.96, "Ge49–Ge41": 2.44}, "stiff_vibrations_per_cm": [2116, 3265, 3499], "bonded_neighbours_Å": {"Ge41": "Ge49 2.44, Ge56 2.44, Ge36 2.45, Ge33 2.48", "Ge49": "F80 1.77, F81 1.81, Ge42 2.43, Ge41 2.44", "F83": "H84 0.95", "H84": "F83 0.95", "F85": "H86 0.96", "H86": "F85 0.96"}, "hirshfeld_charges_e": {"Ge41": 0.0, "Ge49": 0.33, "F83": -0.19, "H84": 0.14, "F85": -0.16, "H86": 0.14}, "gap_eV": {"r²SCAN+rVV10": 1.45, "HSE06-D3(BJ)": 1.82}, "dipole_e_Å": -0.3}, {"state": "the saddle", "is": "a saddle", "energy_eV": 1.17, "lengths_Å": {"Ge49–F83": 2.93, "F85–H84": 1.47, "Ge41–H86": 1.82, "F83–H84": 0.97, "F85–H86": 1.57, "Ge49–Ge41": 2.94}, "angles_deg": {"H84–F83–Ge49": 75, "Ge41–Ge49–F83": 77, "F83–H84–F85": 160, "H86–F85–H84": 81, "F85–H86–Ge41": 121, "Ge49–Ge41–H86": 33}, "imaginary_wavenumber_per_cm": 514, "stiff_vibrations_per_cm": [2150, 3014], "bonded_neighbours_Å": {"Ge41": "H86 1.82, Ge56 2.44, Ge36 2.45, Ge33 2.48, Ge49 2.94", "Ge49": "H86 1.72, F81 1.73, F80 1.75, Ge42 2.42, Ge41 2.94", "F83": "H84 0.97", "H84": "F83 0.97", "F85": "none", "H86": "Ge49 1.72, Ge41 1.82"}, "hirshfeld_charges_e": {"Ge41": 0.1, "Ge49": 0.41, "F83": -0.24, "H84": 0.1, "F85": -0.25, "H86": -0.02}, "gap_eV": {"r²SCAN+rVV10": 1.32, "HSE06-D3(BJ)": 1.72}, "dipole_e_Å": -0.68}, {"state": "the path's end", "is": "a minimum", "energy_eV": -0.42, "lengths_Å": {"Ge49–F83": 1.78, "F85–H84": 0.94, "Ge41–H86": 1.54, "F83–H84": 1.69, "F85–H86": 2.96, "Ge49–Ge41": 3.92}, "stiff_vibrations_per_cm": [2052, 2123, 3660], "bonded_neighbours_Å": {"Ge41": "H86 1.54, Ge36 2.42, Ge56 2.43, Ge33 2.46", "Ge49": "F81 1.74, F80 1.75, F83 1.78, Ge42 2.46", "F83": "Ge49 1.78", "H84": "F85 0.94", "F85": "H84 0.94", "H86": "Ge41 1.54"}, "hirshfeld_charges_e": {"Ge41": 0.04, "Ge49": 0.48, "F83": -0.19, "H84": 0.14, "F85": -0.2, "H86": -0.08}, "gap_eV": {"r²SCAN+rVV10": 1.49, "HSE06-D3(BJ)": 1.86}, "dipole_e_Å": -0.53}, {"state": "the surface after the step", "is": "a minimum", "lengths_Å": {"Ge49–F83": 1.75, "Ge41–H86": 1.55, "Ge49–Ge41": 3.67}, "stiff_vibrations_per_cm": [2002, 2097], "bonded_neighbours_Å": {"Ge41": "H86 1.55, Ge36 2.42, Ge56 2.43, Ge33 2.47", "Ge49": "F81 1.73, F80 1.75, F83 1.75, Ge42 2.44", "F83": "Ge49 1.75", "H86": "Ge41 1.55"}, "hirshfeld_charges_e": {"Ge41": 0.05, "Ge49": 0.47, "F83": -0.21, "H86": -0.08}, "gap_eV": {"r²SCAN+rVV10": 1.48, "HSE06-D3(BJ)": 1.85}, "band_edges_from_the_vacuum_eV": {"r²SCAN+rVV10": {"highest_filled": -5.48, "lowest_empty": -3.99}, "HSE06-D3(BJ)": {"highest_filled": -5.67, "lowest_empty": -3.82}}, "dipole_e_Å": -0.4}, {"state": "the leaving gas", "is": "a molecule of HF", "lengths_Å": {"F85–H84": 0.92}, "stiff_vibrations_per_cm": [4056], "bonded_neighbours_Å": {"H84": "F85 0.92", "F85": "H84 0.92"}, "hirshfeld_charges_e": {"H84": 0.22, "F85": -0.22}, "homo_lumo_gap_eV": {"r²SCAN+rVV10": 9.71, "HSE06-D3(BJ)": 10.73}}]}, "structures": {"about": "Positions in Å of the reacting groups and the atoms that hold them, with the vacuum along +z. The minima and saddles are r²SCAN+rVV10's. The slab is periodic in its plane, so two bonded atoms may be printed a cell apart.", "the path's start": "Ge33 2.77 5.66 12.71; Ge36 5.70 2.87 12.52; Ge41 4.21 4.11 14.01; Ge42 7.22 7.10 13.96; Ge49 5.57 5.78 15.16; Ge56 3.36 2.24 15.33; F80 4.46 7.02 15.75; F81 6.05 5.25 16.82; F83 2.30 5.19 16.40; H84 2.89 5.23 17.14; F85 4.02 5.16 18.26; H86 4.86 5.22 17.80", "the saddle": "Ge33 2.79 5.72 12.72; Ge36 5.73 2.84 12.54; Ge41 4.12 4.02 13.96; Ge42 7.21 7.12 13.89; Ge49 5.76 5.95 15.45; Ge56 3.28 2.19 15.34; F80 4.37 6.99 15.70; F81 6.57 5.91 16.98; F83 4.11 4.72 17.53; H84 4.72 4.02 17.26; F85 5.56 3.17 16.40; H86 5.23 4.31 15.37", "the path's end": "Ge33 2.82 5.66 12.70; Ge36 5.69 2.80 12.47; Ge41 4.26 4.11 13.94; Ge42 7.22 7.20 13.99; Ge49 6.08 6.79 16.13; Ge56 3.35 2.31 15.30; F80 5.73 8.41 16.69; F81 7.16 6.15 17.33; F83 4.59 6.02 16.72; H84 4.98 4.47 17.27; F85 5.29 3.59 17.36; H86 5.32 4.91 14.72"}, "notes_on_the_results": {"doubts": ["Another proposed path, which might be lower, came to nothing in DFT. What stays took another site."]}, "run_times": ["search for the lowest product with the learned potential PET-MAD and D3(BJ), 3 runs (82 to 86 atoms): 185 to 267 s each on 16 vCPUs (AMD EPYC).", "relaxations with the learned potential PET-MAD and D3(BJ) (82 atoms): 164 s on 8 vCPUs (AMD EPYC).", "search for the step's paths with the learned potential PET-MAD and D3(BJ) (86 atoms): 3,233 s on 16 vCPUs (AMD EPYC).", "starts for a second search with the learned potential PET-MAD and D3(BJ) (86 atoms): 272 s on 8 vCPUs (AMD EPYC).", "searches for saddles and their ends with a learned potential, and not DFT (86 atoms): 94 s on one shared H100.", "single points on a second search's paths with the learned potential PET-MAD and D3(BJ) (86 atoms): 116 s on 4 vCPUs (AMD EPYC).", "first guesses at the step's saddles with the learned potential PET-MAD and D3(BJ) (84 atoms): 210 s on 16 vCPUs (AMD EPYC).", "relaxations with a learned potential, and not DFT (84 atoms): 11 s on one shared H100.", "checks of the proposed structures with the learned potential PET-MAD and D3(BJ) (84 atoms): 25 s on 8 vCPUs (AMD EPYC).", "single points of a molecule or a capped cluster in HSE06-D3(BJ), ωB97M-V, r²SCAN+rVV10, in a triple-zeta basis, in PySCF, 5 runs (20 to 24 atoms): 167 to 449 s each on 16 vCPUs (AMD EPYC, Intel Xeon).", "single points of a molecule or a capped cluster in HSE06-D3(BJ), ωB97M-V, r²SCAN+rVV10, in a triple-zeta basis, in PySCF, 2 runs (2 atoms): 8 to 10 s each on 8 vCPUs (AMD EPYC)."]}